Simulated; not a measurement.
{"formula": "YSc2", "space_group": "R-3m", "property": "electric field gradients and quadrupole couplings", "method": {"name": "r²SCAN", "program": "dft", "known_error": "In our tests on 74 crystals, none a known magnet or with a U, 83 quadrupole couplings lay typically 10% from the measured ones, but small ones can be far off, and in four salts with nearly degenerate d orbitals Fe's Mössbauer splittings were mostly 1.6 to 3 times too large."}, "notes": ["The gradients are for atoms at rest. Vzz is the tensor's principal value of largest size. A coupling is the size of eQVzz/h, for the isotope's tabulated quadrupole moment Q (Stone, IAEA, INDC(NDS)-0833, 2021).", "The gradients are those of the magnetic state, whose order, uneven filling of the orbitals or slight distortion can give a site a gradient or an asymmetry that the structure's symmetry forbids. Where it makes a site's atoms differ, the largest is given. An NQR line leaves out the hyperfine field of that order, which would split it.", "The remaining notes are on the crystal's structure and ground state.", "r²SCAN can give a metal moments that are too large, or that the real one lacks, and can choose the wrong order."], "caution": "Some of these results are doubtful; see the notes after them.", "structure": {"cell": {"a": 3.406, "c": 24.692}, "sites": [["Y", "3a", 0, 0, 0], ["Sc", "6c", 0, 0, 0.2197]], "relaxed_in": "r²SCAN", "starting_structure": "a calculated one, made by putting other elements into a structure from the Materials Project or the Crystallography Open Database and relaxing it with the learned potential PET-OMat"}, "values": {"sites": {"Y": {"Vzz_1e21_V_per_m2": -1.35, "asymmetry": 0.0}, "Sc": {"Vzz_1e21_V_per_m2": 0.17, "asymmetry": 0.0, "Vzz_axis": "along c", "isotope": "45Sc", "quadrupole_coupling_size_MHz": 0.885, "highest_NQR_line_MHz": 0.19}}}, "ground_state": {"method": "r²SCAN", "program": "dft", "energy_above_hull_meV_per_atom": 59, "magnetic_order": "antiferromagnetic"}, "notes_on_the_results": {"notes": ["At Y, a coarser mesh of k-points may change the gradient by up to a quarter, or by 0.04 × 10²¹ V/m² where it is small.", "The remaining notes are on the crystal's structure and ground state.", "Another structure of this formula, one from Alexandria in space group C2/m, lies 20 meV per atom below the crystal."]}, "run_times": {"this_property": ["r²SCAN single point with electric field gradients, 2 runs (3 atoms, spin-polarised): 41 s (6,125 k-points) and 2.0 min (16,000 k-points) on 16 vCPUs (AMD EPYC)."]}}